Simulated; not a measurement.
{"formula": "Cs2LaU3O12", "space_group": "R-3m", "property": "plasma frequency and Fermi velocity", "method": {"name": "r²SCAN", "program": "The DFT code and BoltzTraP2 26.3.1", "known_error": "In our tests on 28 metals, its plasma frequencies missed the measured ones by 13% in the median and were mostly too high, most of all in the magnets Fe and FeSn, at 1.7 and 2.6 times the measured."}, "notes": ["BoltzTraP2 interpolated the bands from 189 irreducible k-points. The sums over the Fermi surface are at 300 K, without spin–orbit coupling. The plasma frequency is Drude's, unscreened. All electrons are taken to have one mean free path λ, which isn't calculated. Correlations that make electrons heavier are left out.", "In reality an actinide's 5f bands are much changed by spin–orbit coupling and by correlation, which are left out, so these figures are only a rough guide wherever those bands reach the Fermi level.", "These are the figures of the magnetic order that is given, and can change much with that order.", "The remaining notes are on the crystal's structure and ground state.", "Without a U, r²SCAN can turn an insulating oxide or halide with moments into a metal.", "r²SCAN can give a metal moments that are too large, or that the real one lacks, and can choose the wrong order."], "caution": "The crystal's structure or ground state is in some doubt; see the notes after the results.", "structure": {"cell": {"a": 8.127, "c": 19.088}, "sites": [["Cs", "6c", 0, 0, 0.3844], ["La", "3a", 0, 0, 0], ["U", "9d", 0.5, 0, 0.5], ["O", "18h", 0.1258, 0.8742, 0.176], ["O", "18h", 0.1469, 0.8531, 0.9344]], "relaxed_in": "r²SCAN", "starting_structure": "a calculated one from the Alexandria database"}, "values": {"plasma_frequency_eV": 0.78, "rms_fermi_velocity_1e5_m_per_s": 1.04, "resistivity_times_mean_free_path_1e-16_ohm_m2": 90.5, "lowest_plasma_frequency_eV": 0.77, "highest_plasma_frequency_eV": 0.8, "resistivity_times_mean_free_path_along_best_axis_1e-16_ohm_m2": 78.0, "resistivity_times_mean_free_path_along_worst_axis_1e-16_ohm_m2": 98.3, "spin_polarisation_of_current_percent": -87}, "ground_state": {"method": "r²SCAN", "program": "dft", "energy_above_hull_meV_per_atom": 81, "magnetic_order": "ferromagnetic", "kind_of_order_is_decided_in_this_method": false}, "notes_on_the_results": {"notes": ["The plasma frequency is 0.77 eV in the ab plane and 0.80 along c, with a root mean square of 0.78.", "The resistivity times λ is 98.3 × 10⁻¹⁶ Ω m² in the ab plane and 78.0 along c, with a harmonic mean of 90.5.", "The mean plasma frequency is 0.20 eV for the majority spin and 0.75 eV for the minority spin, which add in squares. In these sums the two spins have 0.04 and 0.40 states per eV and atom, with root-mean-square velocities of 0.88 and 1.05 × 10⁵ m/s. With one relaxation time, the current's spin polarisation is 87%, in favour of the minority spin.", "The remaining notes are on the crystal's structure and ground state.", "The magnetic order is undecided, since the lowest states are too close to rank with confidence.", "The ground state's Fermi level lies about 0.2 eV below a gap of about 2.1 eV, with 1 hole between them for every 18 atoms.", "The moments vanish in a run with spin–orbit coupling, so the magnetic order that is given may exist only without it."]}, "run_times": {"this_property": ["r²SCAN single point with band energies, 5 runs (18 atoms, 7×7×7 k-mesh, spin-polarised): from 44 s (bands at 32 k-points) to 81 s (bands at 320 k-points) on 16 vCPUs (Intel Xeon), summing to 4.7 min.", "BoltzTraP2, band interpolation and Boltzmann transport, 3 runs (18 atoms): from 3 s (12 bands, 32 irreducible k-points) to 5 s (12 bands, 189 irreducible k-points) on 4 vCPUs (Intel Xeon), summing to 11 s.", "Together these used 76 vCPU-minutes."]}}